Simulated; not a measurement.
{"formula": "SrZn5", "space_group": "Pnma", "property": "orbital make-up of the electronic states", "method": {"name": "r²SCAN, with Löwdin's projections of the states", "program": "our DFT code", "known_error": "In our tests on 61 crystals, our DFT code and VASP agreed within 0.05 eV on a centre and 1 point on a share nine times in ten, but another choice of orbitals often changes a share by 10 to 60% of itself, and typically moves a centre by 0.1 eV, or by 0.3 for an early metal's d and 0.7 for a metal's p."}, "notes": ["Our DFT code projects the states on free atoms' orbitals, made orthogonal by Löwdin's method, and our own script averages over energy, so counts and shares are approximate.", "A shell's centre is the mean energy of the middle 80% of its filled states, over all its element's atoms, and its marks are the means around their 10% and 90% points. Its count includes its share of the bonds, so a formally empty shell has one too.", "In our tests against measurement (in arXiv:1505.05245 and arXiv:2007.11150), r²SCAN put the d states of Zn and Cd 1.6 to 3.2 eV too high.", "Energies are from the Fermi level, and states are counted down to −17 eV. A shell may have gaps between its marks, so its centre is a mean and needn't be a level. Weight in a distant band can pull a mark far out, and the centre too.", "Densities of states are of both spins, and are converged to about 5%, except beside narrow peaks and in dips. Those at the Fermi level are averaged over about 0.1 eV, so beside a steep edge they take in its tail.", "The empty d shell of Sr is projected on for the shares, and not for the counts.", "The d shell of Sr is wide enough to take in part of the neighbours' states, so its weight at the Fermi level can be too high."], "caution": "Some of these results are doubtful; see the notes after them.", "structure": {"cell": {"a": 12.963, "b": 5.213, "c": 6.65}, "sites": [["Sr", "4c", 0.089, 0.25, 0.1407], ["Zn", "4c", 0.2877, 0.25, 0.8323], ["Zn", "4c", 0.2923, 0.25, 0.4495], ["Zn", "4c", 0.48, 0.25, 0.9071], ["Zn", "8d", 0.1446, -0.0002, 0.648]], "relaxed_in": "r²SCAN", "starting_structure": "a measured one from the Crystallography Open Database"}, "values": {"filled_shells": {"Zn 3d": {"electrons_per_atom": 10.0, "centre_eV": -7.51, "lower_mark_eV": -8.1, "upper_mark_eV": -7.0}}, "states_at_the_fermi_level_per_eV_per_atom": 0.39, "mean_states_per_eV_per_atom_in_ranges_from_the_fermi_level": {"−1.5 to 0 eV": 0.39, "−0.3 to 0 eV": 0.44, "0 to 0.3 eV": 0.3, "0 to 1.5 eV": 0.23}, "shares_at_the_fermi_level_percent": {"Sr 4d": 33, "Zn 3d": 2, "the rest": 66}, "states_at_the_fermi_level_per_eV_per_atom_of_its_element": {"Sr 4d": 0.76, "Zn 3d": 0.007}}, "ground_state": {"method": "r²SCAN", "program": "our DFT code", "energy_above_hull_meV_per_atom": 0, "magnetic_order": "none"}, "notes_on_the_results": {"notes": ["Within 1.5 eV of the Fermi level the density of states, per eV and atom and averaged over about 0.1 eV, is highest (0.44) at −0.55 eV. Within 1.5 eV of the Fermi level it is lowest (0.13) at +0.90 eV.", "The rest of the states lies in shells that aren't named, such as most elements' outer s, or in no orbital, as between the atoms. At the Fermi level it is so large that the named shells are a poor description. Most metals' empty p shells aren't projected on, so their neighbours' counts and shares take in part of that weight."]}, "run_times": {"this_property": ["Our DFT code, r²SCAN single point with density of states, 2 runs (24 atoms, 126 k-points, 650-point k-mesh for the density of states): 54 to 69 s each on 16 vCPUs (AMD EPYC).", "Of these, the runs added for the analysis of the shells (methods run: r²SCAN) used 18 vCPU-minutes.", "Of these, the runs added for the analysis of the Fermi level (methods run: r²SCAN) used 14 vCPU-minutes.", "A calculation may also rest on runs that weren't added for it."]}}